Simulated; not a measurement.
{"formula": "Sb2Se3", "space_group": "Fdd2", "property": "Seebeck coefficient against doping and temperature", "of": {"carriers": "electrons"}, "method": {"name": "Boltzmann equation at a constant relaxation time, on r²SCAN's bands with spin–orbit coupling and without rVV10", "program": "The DFT code and BoltzTraP2 26.3.1", "known_error": "In our tests on 18 doped crystals with gaps under 1 eV in r²SCAN, it missed 76 measured coefficients by 24 μV/K in the median, and nine in ten by under 100."}, "notes": ["BoltzTraP2 interpolated the bands from 490 k-points that symmetry leaves distinct, and misses further points near the edges by about 5 meV.", "The undoped values hang on the gap, and the coefficient above all on the assumption that electrons and holes have the same relaxation time. At 300 K they hold only for a perfect crystal, since a real one's defects can outnumber so few carriers.", "Each mass is that of one parabolic band with as many electrons and the same conductivity or Seebeck coefficient. Those are of the electrons alone, and count the undoped crystal's own among them.", "The values without an axis are for grains of all orientations side by side.", "While one sign of carrier conducts, the coefficient depends on how the relaxation time changes with energy, and not on its length. The second set of values has scattering in proportion to the density of states, which in doped crystals missed measurements by more, nearly always falling short, and sometimes had the wrong sign.", "Doping only moves the Fermi level in the static crystal's bands, which is crude at 10²¹ per cm³. Phonon drag and polarons are left out, and whether the crystal can be so doped or so heated isn't calculated.", "The remaining notes are on the crystal's structure and ground state.", "The ground state's two gaps alone don't show whether spin–orbit coupling has inverted the bands.", "With spin–orbit coupling a gap in r²SCAN+rVV10 is usually too narrow, unless the bands are inverted, so it needn't be nearer the real one than the gap without."], "caution": "Some of these results are doubtful; see the notes after them.", "structure": {"cell": {"a": 12.58, "b": 13.102, "c": 6.902}, "sites": [["Sb", "16b", 0.1213, 0.1967, 0], ["Se", "8a", 0, 0, 0.0743], ["Se", "16b", 0.0502, 0.1352, 0.6148]], "relaxed_in": "r²SCAN+rVV10", "starting_structure": "a calculated one from the Alexandria database"}, "values": {"net_doping_per_cm3": [1e+18, 1e+19, 1e+20, 1e+21], "seebeck_coefficient_microvolt_per_K": {"300 K": [-289, -139, -83, -35], "600 K": [-71, -230, -154, -66], "900 K": [-40, -111, -202, -91]}, "seebeck_coefficient_with_scattering_by_density_of_states_microvolt_per_K": {"300 K": [-209, -56, -1, 0], "600 K": [-112, -121, -24, -10], "900 K": [-72, -86, -60, -20]}, "seebeck_coefficient_by_axis_microvolt_per_K": {"a": {"300 K": [-308, -168, -115, -40], "600 K": [-130, -296, -196, -78], "900 K": [-109, -184, -246, -107]}, "b": {"300 K": [-288, -136, -75, -33], "600 K": [-69, -220, -143, -62], "900 K": [-34, -102, -189, -84]}, "c": {"300 K": [-272, -127, -83, -27], "600 K": [31, -197, -144, -59], "900 K": [82, 1, -178, -87]}}, "conductivity_over_relaxation_time_1e18_per_ohm_m_s": {"300 K": [0.23, 1.9, 11, 75], "600 K": [0.73, 1.5, 10, 72], "900 K": [2.8, 3.1, 9.6, 67]}, "conductivity_over_relaxation_time_by_axis_1e18_per_ohm_m_s": {"a": {"300 K": [0.069, 0.61, 6.1, 65], "600 K": [0.3, 0.69, 6.4, 63], "900 K": [1.5, 1.7, 6.5, 60]}, "b": {"300 K": [0.57, 4.7, 25, 150], "600 K": [1.8, 3.7, 23, 140], "900 K": [6.4, 6.9, 21, 130]}, "c": {"300 K": [0.04, 0.3, 1.7, 8.9], "600 K": [0.14, 0.25, 1.5, 8.6], "900 K": [0.54, 0.55, 1.4, 8.2]}}, "undoped_seebeck_coefficient_microvolt_per_K": {"300 K": -24, "600 K": -17, "900 K": -31}, "undoped_seebeck_coefficient_with_scattering_by_density_of_states_microvolt_per_K": {"300 K": -159, "600 K": -93, "900 K": -70}, "undoped_seebeck_coefficient_by_axis_microvolt_per_K": {"a": {"300 K": -55, "600 K": -68, "900 K": -99}, "b": {"300 K": -25, "600 K": -17, "900 K": -25}, "c": {"300 K": 39, "600 K": 89, "900 K": 91}}, "undoped_conductivity_over_relaxation_time_1e18_per_ohm_m_s": {"300 K": 0.038, "600 K": 0.71, "900 K": 2.8}, "undoped_conductivity_over_relaxation_time_by_axis_1e18_per_ohm_m_s": {"a": {"300 K": 0.011, "600 K": 0.28, "900 K": 1.5}, "b": {"300 K": 0.094, "600 K": 1.7, "900 K": 6.3}, "c": {"300 K": 0.0074, "600 K": 0.14, "900 K": 0.55}}, "undoped_carriers_of_each_sign_per_cm3": {"300 K": 9.1e+16, "600 K": 2.7e+18, "900 K": 1.5e+19}, "fermi_level_above_the_conduction_band_bottom_eV": {"300 K": [-0.02, 0.06, 0.2, 0.45], "600 K": [-0.06, 0.01, 0.16, 0.43], "900 K": [-0.05, -0.03, 0.12, 0.41]}, "conductivity_mass_in_electron_masses": {"300 K": [0.13, 0.15, 0.26, 0.37], "600 K": [0.19, 0.2, 0.27, 0.39], "900 K": [0.26, 0.27, 0.3, 0.42]}, "seebeck_mass_in_electron_masses": {"300 K": [0.21, 0.25, 0.62, 1.2], "600 K": [0.38, 0.41, 0.68, 1.1], "900 K": [0.62, 0.64, 0.78, 1.1]}, "highest_power_factor_over_relaxation_time_1e10_W_per_m_K2_s": {"300 K": 11, "600 K": 35, "900 K": 61}, "doping_at_that_power_factor_per_cm3": {"300 K": 6e+20, "600 K": 5e+20, "900 K": 5e+20}, "seebeck_coefficient_at_that_power_factor_microvolt_per_K": {"300 K": -47, "600 K": -89, "900 K": -122}, "with_a_coefficient_of_at_least_100_microvolt_per_K": {"highest_power_factor_over_relaxation_time_1e10_W_per_m_K2_s": {"300 K": 4.4, "600 K": 34}, "doping_at_that_power_factor_per_cm3": {"300 K": 3e+19, "600 K": 4e+20}, "seebeck_coefficient_at_that_power_factor_microvolt_per_K": {"300 K": -100, "600 K": -101}}, "gap_of_these_bands_eV": 0.18}, "ground_state": {"method": "r²SCAN+rVV10", "program": "dft", "energy_above_hull_meV_per_atom": 107, "magnetic_order": "none"}, "notes_on_the_results": {"notes": ["The undoped crystal's own electrons and holes change the coefficient by 10 μV/K or more up to 10¹⁹ per cm³ at 600 K and up to 10²⁰ at 900 K, and the second set's often at heavier doping and lower temperature too. Those values hang on the gap, and on giving electrons and holes the same relaxation time. r²SCAN usually makes a gap too narrow. HSE06 gives these bands a gap of 0.39 eV.", "The bands have a gap of 0.18 eV, against a gap of 0.32 eV without spin–orbit coupling.", "Within 0.3 eV of their bottom, the conduction bands have minima at a point near k = (0, 0.89, 0) (2 valleys, in one spin–orbit branch) and at a point near k = (0.15, 0.88, 0.01) (2 valleys, in one spin–orbit branch, 0.16 eV higher). Here k is in the reciprocal axes of the conventional cell. Valleys with a barrier of under 15 meV between them count as one. Where the coupling parts the spins, a valley that is named for a point may lie beside it.", "The highest power factor is sought among the dopings of 10¹⁷ to 10²¹ per cm³ that give the coefficient the carriers' own sign, and leave the Fermi level within 0.5 eV of the gap. At 300 and 600 K its coefficient is under 100 μV/K in size, so the carriers' own conduction of heat would leave a poor thermoelectric.", "The remaining notes are on the crystal's structure and ground state.", "The crystal lies 107 meV per atom above another structure of this formula, a measured one (COD 1537807) in space group Pnma, whose strongest bonds, judged by their lengths, form chains.", "In r²SCAN+rVV10, a gap as narrow as this crystal's is often half the real one, or less."]}, "run_times": {"this_property": ["r²SCAN single point, 2 runs (10 atoms): 10 s (32 k-points) and 27 s (160 k-points) on 4 vCPUs (AMD EPYC).", "r²SCAN single point with band energies, 2 runs (10 atoms, 96 k-points): 14 s (bands at 67 k-points) and 24 s (bands at 96 k-points) on 16 vCPUs (AMD EPYC).", "r²SCAN single point with band energies, 3 runs (10 atoms, 96 k-points): from 28 s (bands at 29 k-points) to 34 s (bands at 51 k-points) on 4 vCPUs (AMD EPYC), summing to 91 s.", "r²SCAN+SOC single point with band energies, 4 runs (10 atoms, 96 k-points): from 32 s (bands at 37 k-points) to 3.1 min (bands at 222 k-points) on 16 vCPUs (Intel Xeon), summing to 7.5 min.", "BoltzTraP2, band interpolation and Boltzmann transport (10 atoms, 14 bands, 490 irreducible k-points): 27 s on 4 vCPUs (AMD EPYC).", "BoltzTraP2, band interpolation and search for valleys (10 atoms, 14 bands, 490 irreducible k-points): 24 s on 4 vCPUs (AMD EPYC).", "Together these used 2.4 vCPU-hours."]}}